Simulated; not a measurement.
{"formula": "Cs2MgZn2Se4", "space_group": "C2/m", "property": "band gap", "method": {"name": "HSE06, without phonons or spin–orbit coupling, but for the values that name the coupling", "program": "dft", "known_error": "In our tests on 150 semiconductors to which it gave 1 to 4 eV, HSE06 missed the measured gap by 0.3 eV on average, and was up to about 1 eV too narrow in ionic ones."}, "notes": ["The change that spin–orbit coupling makes to the gap is from HSE06 made self-consistent with it.", "In our tests on 16 gaps under 4 eV, HSE06 with the coupling was 0.2 eV narrower than measured on average, and it can be 1 eV narrower in an ionic crystal."], "structure": {"cell": {"a": 15.719, "b": 4.038, "c": 8.178, "beta": 107.08}, "sites": [["Cs", "4i", 0.1283, 0, 0.5425], ["Mg", "2a", 0, 0, 0], ["Zn", "4i", 0.3295, 0, 0.0238], ["Se", "4i", 0.203, 0, 0.1625], ["Se", "4i", 0.4792, 0, 0.2098]], "relaxed_in": "r²SCAN+rVV10", "starting_structure": "a calculated one from the Alexandria database"}, "values": {"band_gap_eV": 3.21, "gap_type": "direct", "valence_top_at": "Γ", "conduction_bottom_at": "Γ", "least_direct_gap_eV": 3.21, "band_gap_with_spin_orbit_eV": 3.08, "least_direct_gap_with_spin_orbit_eV": 3.08}, "ground_state": {"method": "r²SCAN+rVV10", "program": "dft", "energy_above_hull_meV_per_atom": 29, "band_gap_eV": 2.77, "magnetic_order": "none"}, "run_times": {"this_property": ["HSE06 single point with band energies, 2 runs (9 atoms): 24 s (36 k-points, bands at 7 k-points) and 47 s (30 k-points, bands at 8 k-points) on 16 vCPUs (Intel Xeon).", "r²SCAN+SOC single point with band energies (9 atoms, 24 k-points, with a search for the band edges over many further k-points): 9 s on 16 vCPUs (AMD EPYC).", "HSE06+SOC single point (9 atoms, 30 k-points): 1.9 min on 16 vCPUs (Intel Xeon).", "r²SCAN single point, 2 runs (9 atoms): 10 s (36 k-points) and 22 s (160 k-points) on 4 vCPUs (Intel Xeon).", "r²SCAN single point with band energies, 3 runs (9 atoms, 36 k-points): from 10 s (bands at 24 k-points) to 23 s (bands at 85 k-points) on 4 vCPUs (Intel Xeon), summing to 44 s.", "Together these used 58 vCPU-minutes."]}}